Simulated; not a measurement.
{"formula": "Sr3TeO6", "space_group": "R-3", "property": "electric field gradients and quadrupole couplings", "method": {"name": "r²SCAN", "program": "dft", "known_error": "In our tests on 74 crystals, 83 quadrupole couplings of various elements lay typically 10% from the measured ones, and within 25% four times in five, though small ones can be far off."}, "notes": ["The gradients are for atoms at rest. Vzz is the tensor's principal value of largest size. A coupling is the size of eQVzz/h, for the isotope's tabulated quadrupole moment Q (Stone, IAEA, INDC(NDS)-0833, 2021). A site's number counts its element's sites in the structure's order.", "Spin–orbit coupling is left out, which can move the gradients at and beside Te. In our tests it moved some heavy elements' by next to nothing, and Bi's in Bi₂Se₃ by over half.", "The remaining notes are on the crystal's structure and ground state.", "The gap in r²SCAN is typically 20 to 30% too narrow, by our tests."], "caution": "The crystal's structure or ground state is in some doubt; see the notes after the results.", "structure": {"cell": {"a": 6.047, "c": 14.208}, "sites": [["Sr", "3a", 0, 0, 0], ["Sr", "6c", 0, 0, 0.2613], ["Te", "3b", 0, 0, 0.5], ["O", "18f", 0.0506, 0.4372, 0.2457]], "relaxed_in": "r²SCAN", "starting_structure": "a calculated one from the Materials Project"}, "values": {"sites": {"Sr1": {"Vzz_1e21_V_per_m2": 4.87, "asymmetry": 0.0, "isotope": "87Sr", "quadrupole_coupling_size_MHz": 35.9, "highest_NQR_line_MHz": 5.99}, "Sr2": {"Vzz_1e21_V_per_m2": 6.05, "asymmetry": 0.0, "isotope": "87Sr", "quadrupole_coupling_size_MHz": 44.6, "highest_NQR_line_MHz": 7.44}, "Te": {"Vzz_1e21_V_per_m2": -0.54, "asymmetry": 0.0}, "O": {"Vzz_1e21_V_per_m2": 9.82, "asymmetry": 0.21, "Vzz_axis": "towards a neighbouring Te", "isotope": "17O", "quadrupole_coupling_size_MHz": 6.08, "highest_NQR_line_MHz": 1.81}}}, "ground_state": {"method": "r²SCAN", "program": "dft", "energy_above_hull_meV_per_atom": 20, "magnetic_order": "none"}, "notes_on_the_results": {"notes": ["By Löwdin's projections, O's p orbital along the axis of Vzz holds 1.51 electrons, and the two across it 1.77 each on average. These counts move charge from anions to cations, so they compare only between sites with like neighbours, and to about 0.03 electron. In our tests such counts followed large changes of a gradient, but not always those of about 10%.", "The remaining notes are on the crystal's structure and ground state.", "The crystal's relaxation began in space group R3 with 10 atoms in the primitive cell, and ended within 0.03 Å of the higher symmetry of space group R-3.", "The crystal lies 20 meV per atom above another structure of this formula, a measured one (COD 8104520) in space group P-1."]}, "run_times": {"this_property": ["r²SCAN single point with electric field gradients (10 atoms, 7×7×7 k-mesh): 14 s on 4 vCPUs (Intel Xeon).", "r²SCAN single point (10 atoms, 7×7×7 k-mesh): 22 s on 4 vCPUs (Intel Xeon).", "Together these used 2.4 vCPU-minutes."]}}